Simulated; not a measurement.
{"formula": "TlMgVBr6", "space_group": "C2", "property": "electric field gradients and quadrupole couplings", "method": {"name": "r²SCAN+U+rVV10 (U = 1 eV on V)", "program": "dft", "known_error": "In our tests on 74 crystals, none a known magnet or with a U, 83 quadrupole couplings lay typically 10% from the measured ones, but small ones can be far off, and in four salts with nearly degenerate d orbitals Fe's Mössbauer splittings were mostly 1.6 to 3 times too large."}, "notes": ["The gradients are for atoms at rest. Vzz is the tensor's principal value of largest size. A coupling is the size of eQVzz/h, for the isotope's tabulated quadrupole moment Q (Stone, IAEA, INDC(NDS)-0833, 2021). A site's number counts its element's sites in the structure's order.", "Spin–orbit coupling is left out, which can move the gradients at and beside Tl. In our tests it moved some heavy elements' by next to nothing, and Bi's in Bi₂Se₃ by over half.", "We haven't compared a gradient at Tl with measurement, so the known error doesn't cover it.", "The gradients are those of the magnetic state, whose order, uneven filling of the orbitals or slight distortion can give a site a gradient or an asymmetry that the structure's symmetry forbids. Where it makes a site's atoms differ, the largest is given. An NQR line leaves out the hyperfine field of that order, which would split it.", "The remaining notes are on the crystal's structure and ground state.", "In our tests on five chlorides and bromides, the gap in r²SCAN with a U was up to 1.5 eV too narrow.", "r²SCAN+U+rVV10 can choose the wrong magnetic order, or give one to a crystal that really has none.", "With a U, an order of the d orbitals can distort a crystal far more than it really does."], "caution": "Some of these results are doubtful; see the notes after them.", "structure": {"cell": {"a": 6.77, "b": 11.707, "c": 7.051, "beta": 90.64}, "sites": [["Tl", "2a", 0, 0, 0], ["Mg", "2b", 0, 0.3323, 0.5], ["V", "2b", 0, 0.6676, 0.5], ["Br", "4c", 0.1228, 0.5047, 0.7144], ["Br", "4c", 0.1789, 0.8092, 0.7126], ["Br", "4c", 0.1942, 0.1818, 0.7116]], "relaxed_in": "r²SCAN+U+rVV10 (U = 1 eV on V)", "starting_structure": "a calculated one from the Alexandria database"}, "values": {"sites": {"Tl": {"Vzz_1e21_V_per_m2": -4.72, "asymmetry": 0.24}, "Mg": {"Vzz_1e21_V_per_m2": 0.175, "asymmetry": 0.47, "isotope": "25Mg", "quadrupole_coupling_size_MHz": 0.843, "highest_NQR_line_MHz": 0.243}, "V": {"Vzz_1e21_V_per_m2": 6.29, "asymmetry": 0.9, "isotope": "51V", "quadrupole_coupling_size_MHz": 7.91, "highest_NQR_line_MHz": 1.55}, "Br1": {"Vzz_1e21_V_per_m2": -18.0, "asymmetry": 0.98, "isotope": "79Br", "quadrupole_coupling_size_MHz": 134, "highest_NQR_line_MHz": 77.1}, "Br2": {"Vzz_1e21_V_per_m2": 16.2, "asymmetry": 0.87, "Vzz_axis": "towards a neighbouring V", "isotope": "79Br", "quadrupole_coupling_size_MHz": 121, "highest_NQR_line_MHz": 67.6}, "Br3": {"Vzz_1e21_V_per_m2": -16.7, "asymmetry": 0.97, "isotope": "79Br", "quadrupole_coupling_size_MHz": 125, "highest_NQR_line_MHz": 71.4}}}, "ground_state": {"method": "r²SCAN+U+rVV10", "program": "dft", "energy_above_hull_meV_per_atom": 40, "magnetic_order": "ferromagnetic", "kind_of_order_is_decided_in_this_method": false}, "notes_on_the_results": {"notes": ["By Löwdin's projections, Br1's p orbital along the axis of Vzz holds 1.94 electrons, and the two across it 1.78 each on average; Br2's p orbital along the axis of Vzz holds 1.72 electrons, and the two across it 1.88 each on average; Br3's p orbital along the axis of Vzz holds 1.94 electrons, and the two across it 1.79 each on average. These counts move charge from anions to cations, so they compare only between sites with like neighbours, and to about 0.03 electron. In our tests an imbalance of under 0.2 electron followed the gradient poorly.", "Where the asymmetry is near 1, Vzz's sign and axis say little.", "The remaining notes are on the crystal's structure and ground state.", "The crystal's relaxation began in space group P312 with 9 atoms in the primitive cell, and didn't keep that symmetry.", "The magnetic order is undecided, since the lowest states are too close to rank with confidence.", "The gap depends on the order: in r²SCAN+U+rVV10 and on the same k-points, another state, with opposed spins and no net moment, has a gap that is 0.08 eV wider.", "The electrons with a U may settle in several states, and this is the lowest that a search found in this cell."]}, "run_times": {"this_property": ["r²SCAN+U+rVV10 single point with electric field gradients (9 atoms, 160 k-points, spin-polarised): 68 s on 16 vCPUs (Intel Xeon).", "r²SCAN+U+rVV10 single point (9 atoms, 160 k-points, spin-polarised): 52 s on 16 vCPUs (Intel Xeon).", "Together these used 32 vCPU-minutes."]}}